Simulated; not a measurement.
{"formula": "NdGaO3", "space_group": "Pnma", "property": "the optical frequencies, with the atoms that move in each", "method": {"name": "lattice dynamics at Γ, starting from the crystal as relaxed in HSE06", "program": "our DFT code", "run_in": "HSE06", "as_run": ["Our DFT code calculated the vibrations at Γ by perturbation theory in HSE06, for the relaxed crystal. The force constants come from a coarser k-mesh than usual, and are corrected by the change that r²SCAN shows between the two."], "in_general": "The harmonic frequencies at the zone centre of the primitive cell are calculated in the ground state's own method and magnetic order, for a metal or an insulator. They leave out the longitudinal shift, anharmonicity and the rest of the zone, so they can't show that a crystal is stable. Against 15 or more crystals' measurements, r²SCAN's and HSE06's highest frequency was typically 2 or 3% off, more if soft. Our DFT code gives the force constants, or VASP the forces on displaced atoms, from which our own scripts take them. The scripts impose the crystal's symmetry and the acoustic sum rule, and find the modes.", "caveats": ["Our PAW files hold the 4f electrons of Nd in the core, as those of a trivalent ion, so its 4f moments and levels are left out unless a method treats that shell by name."]}, "notes": ["Our DFT code calculated the vibrations at Γ by perturbation theory in HSE06, for the relaxed crystal. The force constants come from a coarser k-mesh than usual, and are corrected by the change that r²SCAN shows between the two."], "values": {"lowest_optical_vibration_at_Γ_in_cm⁻¹": 94, "highest_vibration_at_Γ_without_the_longitudinal_shift_in_cm⁻¹": 697}, "structure": {"cell": {"a": 5.533, "b": 7.712, "c": 5.415}, "sites": [["Nd", "4c", 0.0485, 0.25, 0.4881], ["Ga", "4a", 0, 0, 0], ["O", "4c", 0.48, 0.25, 0.5823], ["O", "8d", 0.2094, 0.5441, 0.7103]], "relaxed_in": "HSE06", "starting_structure": "a measured one from the Crystallography Open Database"}, "notes_on_the_results": {"notes": ["Optical vibrations at Γ in cm⁻¹, each with the element that has the largest share of its kinetic energy: 94 (88% Nd), 103 (93% Nd), 113 (98% Nd), 118 (76% Nd), 120 (77% Nd), 146 (98% Nd), 149 (89% Nd), 159 (99% Nd), 165 (79% Ga), 169 (75% Ga), 172 (92% Nd), 176 (42% Nd), 178 (39% Ga), 182 (47% Ga), 195 (96% Ga), 214 (99% O), 235 (85% O), 239 (71% Ga), 247 (99% O), 252 (72% Ga), 264 (55% O), 269 (64% Ga), 282 (59% O), 289 (48% O), 293 (51% Ga), 294 (73% Ga), 298 (65% Ga), 305 (100% O), 309 (75% Ga), 325 (75% O), 337 (98% O), 347 (85% O), 351 (97% O), 352 (96% O), 354 (84% O), 364 (91% O), 370 (98% O), 385 (87% O), 390 (100% O), 390 (99% O), 396 (100% O), 436 (88% O), 463 (99% O), 468 (100% O), 470 (96% O), 478 (100% O), 530 (100% O), 540 (96% O), 541 (89% O), 546 (97% O), 564 (97% O), 567 (98% O), 577 (98% O), 594 (98% O), 627 (97% O), 669 (100% O), 697 (100% O). In a polar crystal these are the transverse frequencies.", "Each element's frequency in cm⁻¹, if one of its atoms moved in every primitive cell, all in step, with the other atoms held, as a root mean square over sites and directions: Nd 153, Ga 254 and O 435. The root mean square of all the frequencies at Γ, with the three acoustic ones as zero, is 362 cm⁻¹."]}, "run_times": {"this_calculation": ["Our DFT code, HSE06 DFPT Γ-point phonons with their ground state (20 atoms, 3×3×3 k-mesh): 41 min on 16 vCPUs (Intel Xeon).", "Our DFT code, r²SCAN DFPT Γ-point phonons with their ground state, 2 runs (20 atoms): 3.0 min (3×3×3 k-mesh) and 4.0 min (36 k-points) on 16 vCPUs (Intel Xeon).", "Together these used 13 vCPU-hours."]}}